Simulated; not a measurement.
{"formula": "Bi2FePd3O8", "space_group": "P-1", "property": "plasma frequency and Fermi velocity", "method": {"name": "r²SCAN+U (U = 2.5 eV on Fe)", "program": "The DFT code and BoltzTraP2 26.3.1", "known_error": "In our tests on 28 metals, its plasma frequencies missed the measured ones by 13% in the median and were mostly too high, most of all in the magnets Fe and FeSn, at 1.7 and 2.6 times the measured."}, "notes": ["BoltzTraP2 interpolated the bands from 1668 irreducible k-points. The sums over the Fermi surface are at 300 K, without spin–orbit coupling. The plasma frequency is Drude's, unscreened. All electrons are taken to have one mean free path λ, which isn't calculated. Correlations that make electrons heavier are left out.", "These figures depend on the U, and this method can leave a real Mott insulator metallic.", "These are the figures of the magnetic order that is given, and can change much with that order.", "The remaining notes are on the crystal's structure and ground state.", "r²SCAN+U can choose the wrong magnetic order, or give one to a crystal that really has none."], "caution": "Some of these results are doubtful; see the notes after them.", "values": {"plasma_frequency_eV": 2.11, "rms_fermi_velocity_1e5_m_per_s": 3.02, "resistivity_times_mean_free_path_1e-16_ohm_m2": 44.8, "lowest_plasma_frequency_eV": 0.69, "highest_plasma_frequency_eV": 3.48, "resistivity_times_mean_free_path_along_best_axis_1e-16_ohm_m2": 20.0, "resistivity_times_mean_free_path_along_worst_axis_1e-16_ohm_m2": 164, "spin_polarisation_of_current_percent": -13}, "structure": {"cell": {"a": 5.561, "b": 6.051, "c": 6.466, "alpha": 114.38, "beta": 96.94, "gamma": 110.21}, "sites": [["Bi", "2i", 0.3568, 0.745, 0.6522], ["Fe", "1a", 0, 0, 0], ["Pd", "1b", 0, 0, 0.5], ["Pd", "1c", 0, 0.5, 0], ["Pd", "1e", 0.5, 0.5, 0], ["O", "2i", 0.0214, 0.3681, 0.2427], ["O", "2i", 0.1434, 0.8939, 0.2278], ["O", "2i", 0.3383, 0.3578, 0.6477], ["O", "2i", 0.3764, 0.1495, 0.9935]], "relaxed_in": "r²SCAN+U (U = 2.5 eV on Fe)", "starting_structure": "a guess, made by putting other elements into another crystal's structure, and relaxing or resizing it with learned potentials"}, "ground_state": {"method": "r²SCAN+U", "program": "dft", "energy_above_hull_meV_per_atom": 0, "magnetic_order": "ferromagnetic", "kind_of_order_is_decided_in_this_method": false}, "notes_on_the_results": {"notes": ["The plasma frequency is 3.48 eV at 2° from a, 0.85 at 3° from the normal to the ab plane and 0.69 at 20° from b, with a root mean square of 2.11.", "The resistivity times λ is 20.0 × 10⁻¹⁶ Ω m² at 5° from a, 92.3 at 9° from the normal to the ab plane and 164 at 22° from b, with a harmonic mean of 44.8.", "The mean plasma frequency is 1.39 eV for the majority spin and 1.58 eV for the minority spin, which add in squares. In these sums the two spins have 0.19 and 0.04 states per eV and atom, with root-mean-square velocities of 2.21 and 5.25 × 10⁵ m/s. With one relaxation time, the current's spin polarisation is 13%, in favour of the minority spin.", "Its free electrons move almost only along one direction. Such a metal often opens a gap by a Peierls distortion, which needs a larger cell or less symmetry than the relaxation allows.", "The remaining notes are on the crystal's structure and ground state.", "The magnetic order is undecided, since the lowest states are too close to rank with confidence.", "The ground state's Fermi level lies about 0.7 eV below a gap of about 0.4 eV, with 1 hole between them for every 14 atoms.", "The crystal comes out as a metal with its U, which suits insulators: a U favours moments, and an order of charges or orbitals that would open a gap can be missed."]}, "run_times": {"this_property": ["r²SCAN+U single point with band energies, 8 runs (14 atoms, 576 k-points, spin-polarised): from 55 s (bands at 221 k-points) to 90 s (bands at 556 k-points) on 16 vCPUs (AMD EPYC), summing to 9.7 min.", "BoltzTraP2, band interpolation and Boltzmann transport, 3 runs (14 atoms, 7 bands): from 5 s (221 irreducible k-points) to 14 s (1,668 irreducible k-points) on 4 vCPUs (AMD EPYC), summing to 25 s.", "Together these used 2.6 vCPU-hours."]}}